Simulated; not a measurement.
{"formula": "SrV(PO4)2", "space_group": "P-1", "property": "electric field gradients and quadrupole couplings", "method": {"name": "r²SCAN+U (U = 1 eV on V)", "program": "dft", "known_error": "In our tests on 74 crystals, none a known magnet or with a U, 83 quadrupole couplings lay typically 10% from the measured ones, but small ones can be far off, and in four salts with nearly degenerate d orbitals Fe's Mössbauer splittings were mostly 1.6 to 3 times too large."}, "notes": ["The gradients are for atoms at rest. Vzz is the tensor's principal value of largest size. A coupling is the size of eQVzz/h, for the isotope's tabulated quadrupole moment Q (Stone, IAEA, INDC(NDS)-0833, 2021). A site's number counts its element's sites in the structure's order.", "The gradients are those of the magnetic state, whose order, uneven filling of the orbitals or slight distortion can give a site a gradient or an asymmetry that the structure's symmetry forbids. Where it makes a site's atoms differ, the largest is given. An NQR line leaves out the hyperfine field of that order, which would split it.", "The remaining notes are on the crystal's structure and ground state.", "r²SCAN+U can choose the wrong magnetic order, or give one to a crystal that really has none.", "A U can give moments to a compound with one d electron that really has none, as it does the metal SrVO₃, and VO₂, whose ions really pair."], "caution": "The crystal's structure or ground state is in some doubt; see the notes after the results.", "structure": {"cell": {"a": 5.882, "b": 6.974, "c": 8.827, "alpha": 108.66, "beta": 102.37, "gamma": 100.44}, "sites": [["Sr", "2i", 0.2452, 0.2238, 0.4435], ["V", "2i", 0.1997, 0.811, 0.0435], ["P", "2i", 0.1022, 0.5848, 0.2787], ["P", "2i", 0.3471, 0.0226, 0.7993], ["O", "2i", 0.0572, 0.4039, 0.1043], ["O", "2i", 0.1147, 0.4444, 0.6612], ["O", "2i", 0.1387, 0.7926, 0.2355], ["O", "2i", 0.157, 0.9436, 0.8804], ["O", "2i", 0.2183, 0.0104, 0.63], ["O", "2i", 0.3347, 0.5867, 0.3919], ["O", "2i", 0.4473, 0.0881, 0.1967], ["O", "2i", 0.4905, 0.749, 0.074]], "relaxed_in": "r²SCAN+U (U = 1 eV on V)", "starting_structure": "a calculated one from the Materials Project"}, "values": {"sites": {"Sr": {"Vzz_1e21_V_per_m2": 6.0, "asymmetry": 0.43, "isotope": "87Sr", "quadrupole_coupling_size_MHz": 44.3, "highest_NQR_line_MHz": 7.26}, "V": {"Vzz_1e21_V_per_m2": -8.08, "asymmetry": 0.54, "Vzz_axis": "towards a neighbouring O", "isotope": "51V", "quadrupole_coupling_size_MHz": 10.2, "highest_NQR_line_MHz": 2.11}, "P1": {"Vzz_1e21_V_per_m2": -5.48, "asymmetry": 0.76}, "P2": {"Vzz_1e21_V_per_m2": -4.17, "asymmetry": 0.65}, "O1": {"Vzz_1e21_V_per_m2": 8.23, "asymmetry": 0.21, "isotope": "17O", "quadrupole_coupling_size_MHz": 5.09, "highest_NQR_line_MHz": 1.51}, "O2": {"Vzz_1e21_V_per_m2": 7.5, "asymmetry": 0.31, "isotope": "17O", "quadrupole_coupling_size_MHz": 4.64, "highest_NQR_line_MHz": 1.37}, "O3": {"Vzz_1e21_V_per_m2": 9.08, "asymmetry": 0.3, "isotope": "17O", "quadrupole_coupling_size_MHz": 5.62, "highest_NQR_line_MHz": 1.66}, "O4": {"Vzz_1e21_V_per_m2": 9.19, "asymmetry": 0.42, "isotope": "17O", "quadrupole_coupling_size_MHz": 5.69, "highest_NQR_line_MHz": 1.65}, "O5": {"Vzz_1e21_V_per_m2": 7.7, "asymmetry": 0.26, "isotope": "17O", "quadrupole_coupling_size_MHz": 4.76, "highest_NQR_line_MHz": 1.41}, "O6": {"Vzz_1e21_V_per_m2": 7.95, "asymmetry": 0.49, "isotope": "17O", "quadrupole_coupling_size_MHz": 4.92, "highest_NQR_line_MHz": 1.41}, "O7": {"Vzz_1e21_V_per_m2": 7.17, "asymmetry": 0.71, "isotope": "17O", "quadrupole_coupling_size_MHz": 4.44, "highest_NQR_line_MHz": 1.23}, "O8": {"Vzz_1e21_V_per_m2": 6.07, "asymmetry": 0.43, "isotope": "17O", "quadrupole_coupling_size_MHz": 3.76, "highest_NQR_line_MHz": 1.09}}}, "ground_state": {"method": "r²SCAN+U", "program": "dft", "energy_above_hull_meV_per_atom": 116, "magnetic_order": "ferromagnetic", "kind_of_order_is_decided_in_this_method": false}, "notes_on_the_results": {"notes": ["By Löwdin's projections, V's d orbitals hold 3.11 electrons, and dxy + dx²−y² − (dxz + dyz)/2 − dz² is −0.22, with z along the axis of Vzz. These counts move charge from anions to cations, so they compare only between sites with like neighbours, and to about 0.03 electron. A positive imbalance makes Vzz more positive, but uneven p orbitals, which aren't counted, often outweigh it.", "The remaining notes are on the crystal's structure and ground state.", "The crystal lies 116 meV per atom above another structure of this formula, one from OQMD in space group C2/m.", "The magnetic order is undecided, since the lowest states are too close to rank with confidence.", "The gap depends on the order: in r²SCAN+U and on the same k-points, another state, with opposed spins and no net moment, has a gap that is 0.11 eV wider.", "The electrons with a U may settle in several states, and this is the lowest that a search found in this cell."]}, "run_times": {"this_property": ["r²SCAN+U single point with electric field gradients (24 atoms, 144 k-points, spin-polarised): 64 s on 16 vCPUs (AMD EPYC).", "r²SCAN+U single point (24 atoms, 144 k-points, spin-polarised): 84 s on 16 vCPUs (AMD EPYC).", "Together these used 39 vCPU-minutes."]}}